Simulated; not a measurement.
{"formula": "Pt2Ag3Au2", "space_group": "C2/m", "property": "Mössbauer parameters", "of": {"nucleus": "197Au"}, "method": {"name": "r²SCAN", "program": "dft", "known_error": "Those of linear gold(I) were 11 to 38% too small, and those of square-planar gold(III) up to 1.9 mm/s off, most of all where the measured one is near zero."}, "notes": ["Spin–orbit coupling is left out, which can move the gradients at and beside Pt and Au. In our tests it moved some heavy elements' by next to nothing, and Bi's in Bi₂Se₃ by over half."], "values": {"sites": {"Au": {"isomer_shift_mm_per_s": null, "quadrupole_splitting_mm_per_s": -0.65, "Vzz_1e21_V_per_m2": -5.91, "asymmetry": 0.45, "Vzz_axis": "at 34° to its shortest bond (to Pt)"}}}, "structure": {"cell": {"a": 9.052, "b": 4.098, "c": 6.345, "beta": 97.72}, "sites": [["Pt", "4i", 0.2841, 0, 0.8646], ["Ag", "2a", 0, 0, 0], ["Ag", "4i", 0.1457, 0, 0.4287], ["Au", "4i", 0.4302, 0, 0.2838]], "relaxed_in": "r²SCAN", "starting_structure": "a calculated one from the Alexandria database"}, "ground_state": {"method": "r²SCAN", "program": "dft", "energy_above_hull_meV_per_atom": 50, "magnetic_order": "none"}, "notes_on_the_results": {"notes": ["The parameters are for atoms at rest. Velocities are for the γ ray of 77.3 keV. The splitting has the sign of eQVzz, for the ground level's tabulated quadrupole moment Q of +547 mb (Stone, IAEA, INDC(NDS)-0833, 2021).", "At Au the isomer shift comes out as +0.33 mm/s.", "By Löwdin's projections in the DFT code, Au's d orbitals hold 9.76 electrons, and dxy + dx²−y² − (dxz + dyz)/2 − dz² is +0.02, with z along the axis of Vzz. These counts move charge from anions to cations, so they compare only between sites with like neighbours, and to about 0.03 electron. A positive imbalance makes Vzz more positive, but uneven p orbitals, which aren't counted, often outweigh it.", "The isomer shift is against a source in Pt, from the density at the nucleus by a straight line that is fitted to the measured shifts of 12 sites. It misses those by nearly a fifth of their range, so the shift isn't given as a value."]}, "run_times": {"this_property": ["r²SCAN single point with electric field gradients (7 atoms, 3,520 k-points): 48 s on 16 vCPUs (Intel Xeon).", "r²SCAN single point with electric field gradients on a coarser k-mesh as a check (7 atoms, 1,600 k-points): 2.3 min on 4 vCPUs (Intel Xeon).", "r²SCAN single point (7 atoms, 768 k-points): 13 s on 16 vCPUs (AMD EPYC).", "Together these used 25 vCPU-minutes."]}}